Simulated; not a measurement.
{"material": "Al(001) on VN(001) (rock salt structure)", "family": "metal films on ceramics with which they would react", "design": {"metal": "Al(001)", "substrate": "VN(001)"}, "interface": "Al(001) on VN(001) (rock salt structure)", "metal_structure": "fcc", "model": "A clean film on a clean face, at 0 K. It is strained to a common cell with at least six of its atoms to a layer, and never to a smaller one or a multiple of that, even where the two lattices match, so it usually meets the face at many different sites. The work of adhesion is the work to part them, or twice the metal's surface energy if that is less. The contact angle follows from it by the Young–Dupré equation.", "method": "r²SCAN+rVV10 with PAW at 450 eV, in the DFT code. The learned potential PET-MAD searched for the face's reconstruction and the film's placing, and DFT relaxed the lowest that it found, with the ceramic's lower half held and the film's outer layers rigid. There is no dipole correction. Each material's crystal and surface energy, and an insulator's band edges, were calculated once beforehand, and aren't among this design's timed runs.", "check_against_measurements": {"summary": "This method failed its check. On 45 pairs that would react, changes in the work of adhesion were 1.3 J/m² from those of liquid drops, mostly read at second hand, where 0.45 was allowed and predicting none gives 0.94. Under half of the large changes had the right sign. The drops' works were divided by 0.78, for temperature. A real drop lies on the products of its reaction, while this film lies on the unreacted crystal. The angle was not scored, and the height and any barrier are unchecked.", "properties": {}}, "caution": "Some of these results are doubtful; see the notes after them.", "work_of_adhesion_J_per_m2": 1.38, "work_to_part_J_per_m2": 1.38, "work_to_part_before_sides_relax_J_per_m2": 1.87, "work_to_part_by_PET_MAD_J_per_m2": 0.87, "given_back_as_sides_relax_J_per_m2": {"film": 0.22, "ceramic": 0.27}, "contact_angle_degrees": 81, "metal_surface_energy_J_per_m2": 1.2, "ceramic_surface_energy_mean_of_both_faces_J_per_m2": 1.33, "first_layer_above_highest_ceramic_atom_angstrom": 2.23, "first_layer_to_nearest_ceramic_atom": {"Al–V": {"least_angstrom": 2.78, "mean_angstrom": 2.81, "film_atoms": 10, "film_atoms_near_the_least": 10, "near_means_within_angstrom": 0.35}, "Al–N": {"least_angstrom": 1.95, "mean_angstrom": 2.53, "film_atoms": 10, "film_atoms_near_the_least": 4, "near_means_within_angstrom": 0.35}}, "in_the_top_angstrom_of_a_cell_of_the_bare_face": "1 N and 1 V", "area_angstrom2": 75.4, "film_principal_strains": [-0.0267, -0.0267], "angle_as_laid_between_film_shortest_in_plane_bond_and_face_shortest_repeat_degrees": 18.4, "k_mesh": [3, 3, 1], "structure_relaxed_by_PET_MAD": {"cell_angstrom": [[8.682, 0.0, 0.0], [0.0, 8.682, 0.0], [0.0, 0.0, 26.049]], "elements": ["V", "V", "V", "V", "V", "V", "V", "V", "V", "N", "N", "N", "N", "N", "N", "N", "N", "N", "V", "V", "V", "V", "V", "V", "V", "V", "V", "N", "N", "N", "N", "N", "N", "N", "N", "N", "V", "V", "V", "V", "V", "V", "V", "V", "V", "N", "N", "N", "N", "N", "N", "N", "N", "N", "V", "V", "V", "V", "V", "V", "V", "V", "V", "N", "N", "N", "N", "N", "N", "N", "N", "N", "Al", "Al", "Al", "Al", "Al", "Al", "Al", "Al", "Al", "Al", "Al", "Al", "Al", "Al", "Al", "Al", "Al", "Al", "Al", "Al", "Al", "Al", "Al", "Al", "Al", "Al", "Al", "Al", "Al", "Al", "Al", "Al", "Al", "Al", "Al", "Al", "Al", "Al", "Al", "Al"], "positions_angstrom": [[1.461, 1.445, 5.735], [1.461, 4.339, 5.735], [1.461, 7.233, 5.735], [4.355, 1.445, 5.735], [4.355, 4.339, 5.735], [4.355, 7.233, 5.735], [7.249, 1.445, 5.735], [7.249, 4.339, 5.735], [7.249, 7.233, 5.735], [0.011, 2.893, 5.5], [0.011, 5.787, 5.5], [0.011, 8.681, 5.5], [2.905, 2.893, 5.5], [2.905, 5.787, 5.5], [2.905, 8.681, 5.5], [5.799, 2.893, 5.5], [5.799, 5.787, 5.5], [5.799, 8.681, 5.5], [0.0, 0.0, 7.63], [0.0, 2.894, 7.63], [0.0, 5.788, 7.63], [2.894, 0.0, 7.63], [2.894, 2.894, 7.63], [2.894, 5.788, 7.63], [5.788, 0.0, 7.63], [5.788, 2.894, 7.63], [5.788, 5.788, 7.63], [1.447, 1.447, 7.63], [1.447, 4.341, 7.63], [1.447, 7.235, 7.63], [4.341, 1.447, 7.63], [4.341, 4.341, 7.63], [4.341, 7.235, 7.63], [7.235, 1.447, 7.63], [7.235, 4.341, 7.63], [7.235, 7.235, 7.63], [1.381, 1.444, 9.858], [1.45, 4.469, 9.823], [1.459, 7.107, 9.814], [4.318, 1.507, 9.87], [4.4, 4.261, 9.918], [4.44, 7.255, 9.91], [7.356, 1.473, 9.862], [7.155, 4.363, 9.917], [7.127, 7.214, 9.912], [0.005, 2.96, 9.712], [-0.07, 5.794, 9.714], [-0.002, -0.054, 9.715], [2.868, 2.918, 9.706], [2.978, 5.779, 9.716], [2.894, -0.009, 9.711], [5.825, 2.867, 9.702], [5.758, 5.76, 9.704], [5.802, 0.048, 9.706], [0.013, 0.13, 11.722], [0.054, 2.789, 11.724], [0.178, 5.789, 11.721], [2.9, 0.104, 11.704], [2.83, 2.798, 11.713], [2.701, 5.789, 11.711], [5.714, 0.021, 11.704], [5.791, 2.714, 11.738], [5.776, 5.898, 11.731], [1.45, 1.426, 11.878], [1.444, 4.279, 11.8], [1.449, 7.304, 11.77], [4.317, 1.45, 11.874], [4.34, 4.31, 11.825], [4.269, 7.234, 11.865], [7.241, 1.417, 11.855], [7.245, 4.335, 11.821], [7.262, 7.265, 11.85], [11.872, 9.313, 14.562], [9.28, 8.515, 14.56], [7.118, 7.26, 13.82], [12.947, 7.034, 13.855], [11.039, 11.873, 14.568], [8.507, 11.075, 14.583], [5.81, 10.42, 14.45], [10.082, 5.854, 14.4], [7.284, 13.19, 13.758], [13.228, 12.978, 13.763], [13.668, 8.413, 16.388], [11.039, 7.549, 16.475], [8.378, 6.764, 16.464], [5.86, 5.873, 16.116], [12.828, 11.082, 16.511], [10.185, 10.204, 16.575], [7.509, 9.372, 16.476], [12.0, 13.699, 16.379], [9.34, 12.884, 16.496], [6.731, 12.042, 16.475], [11.919, 9.359, 18.554], [9.314, 8.491, 18.554], [6.71, 7.623, 18.554], [12.787, 6.754, 18.554], [11.05, 11.964, 18.554], [8.446, 11.095, 18.554], [5.841, 10.227, 18.554], [10.182, 5.886, 18.554], [7.578, 13.7, 18.554], [13.655, 12.832, 18.554], [13.655, 8.491, 20.549], [11.051, 7.623, 20.549], [8.446, 6.754, 20.549], [5.841, 5.886, 20.549], [12.787, 11.095, 20.549], [10.182, 10.227, 20.549], [7.578, 9.359, 20.549], [11.919, 13.7, 20.549], [9.314, 12.832, 20.549], [6.71, 11.964, 20.549]]}, "structure_relaxed_by_DFT": {"cell_angstrom": [[8.682, 0.0, 0.0], [0.0, 8.682, 0.0], [0.0, 0.0, 26.049]], "elements": ["V", "V", "V", "V", "V", "V", "V", "V", "V", "N", "N", "N", "N", "N", "N", "N", "N", "N", "V", "V", "V", "V", "V", "V", "V", "V", "V", "N", "N", "N", "N", "N", "N", "N", "N", "N", "V", "V", "V", "V", "V", "V", "V", "V", "V", "N", "N", "N", "N", "N", "N", "N", "N", "N", "V", "V", "V", "V", "V", "V", "V", "V", "V", "N", "N", "N", "N", "N", "N", "N", "N", "N", "Al", "Al", "Al", "Al", "Al", "Al", "Al", "Al", "Al", "Al", "Al", "Al", "Al", "Al", "Al", "Al", "Al", "Al", "Al", "Al", "Al", "Al", "Al", "Al", "Al", "Al", "Al", "Al", "Al", "Al", "Al", "Al", "Al", "Al", "Al", "Al", "Al", "Al", "Al", "Al"], "positions_angstrom": [[1.461, 1.445, 5.735], [1.461, 4.339, 5.735], [1.461, 7.233, 5.735], [4.355, 1.445, 5.735], [4.355, 4.339, 5.735], [4.355, 7.233, 5.735], [7.249, 1.445, 5.735], [7.249, 4.339, 5.735], [7.249, 7.233, 5.735], [0.011, 2.893, 5.5], [0.011, 5.787, 5.5], [0.011, 8.681, 5.5], [2.905, 2.893, 5.5], [2.905, 5.787, 5.5], [2.905, 8.681, 5.5], [5.799, 2.893, 5.5], [5.799, 5.787, 5.5], [5.799, 8.681, 5.5], [0.0, 0.0, 7.63], [0.0, 2.894, 7.63], [0.0, 5.788, 7.63], [2.894, 0.0, 7.63], [2.894, 2.894, 7.63], [2.894, 5.788, 7.63], [5.788, 0.0, 7.63], [5.788, 2.894, 7.63], [5.788, 5.788, 7.63], [1.447, 1.447, 7.63], [1.447, 4.341, 7.63], [1.447, 7.235, 7.63], [4.341, 1.447, 7.63], [4.341, 4.341, 7.63], [4.341, 7.235, 7.63], [7.235, 1.447, 7.63], [7.235, 4.341, 7.63], [7.235, 7.235, 7.63], [1.407, 1.437, 9.791], [1.458, 4.415, 9.803], [1.463, 7.198, 9.797], [4.365, 1.502, 9.808], [4.346, 4.275, 9.888], [4.427, 7.218, 9.899], [7.303, 1.459, 9.794], [7.206, 4.395, 9.905], [7.138, 7.186, 9.918], [0.001, 2.946, 9.697], [-0.035, 5.807, 9.711], [-0.014, -0.047, 9.698], [2.871, 2.9, 9.695], [2.95, 5.797, 9.702], [2.918, -0.003, 9.698], [5.83, 2.904, 9.699], [5.756, 5.746, 9.692], [5.803, 0.019, 9.695], [0.033, 0.147, 11.691], [0.076, 2.8, 11.684], [0.239, 5.802, 11.694], [2.873, 0.042, 11.687], [2.824, 2.83, 11.695], [2.724, 5.784, 11.684], [5.741, 0.11, 11.681], [5.774, 2.723, 11.686], [5.82, 5.907, 11.678], [1.477, 1.434, 11.814], [1.448, 4.264, 11.803], [1.453, 7.332, 11.799], [4.282, 1.458, 11.82], [4.367, 4.33, 11.873], [4.305, 7.222, 11.912], [7.248, 1.453, 11.81], [7.252, 4.369, 11.877], [7.271, 7.281, 11.909], [11.885, 9.363, 14.395], [9.379, 8.446, 14.385], [6.966, 7.486, 13.845], [12.814, 6.94, 13.859], [10.96, 11.868, 14.403], [8.455, 10.951, 14.406], [5.828, 10.157, 14.267], [10.143, 5.81, 14.274], [7.461, 13.329, 13.793], [13.341, 12.839, 13.795], [13.648, 8.356, 16.229], [11.042, 7.511, 16.287], [8.365, 6.683, 16.23], [5.828, 5.811, 15.918], [12.818, 11.04, 16.284], [10.167, 10.158, 16.363], [7.52, 9.282, 16.287], [11.969, 13.642, 16.221], [9.288, 12.81, 16.289], [6.686, 11.961, 16.227], [11.907, 9.298, 18.326], [9.302, 8.43, 18.326], [6.698, 7.562, 18.326], [12.775, 6.693, 18.326], [11.038, 11.902, 18.326], [8.434, 11.034, 18.326], [5.829, 10.166, 18.326], [10.17, 5.825, 18.326], [7.566, 13.639, 18.326], [13.643, 12.771, 18.326], [13.643, 8.43, 20.32], [11.039, 7.562, 20.32], [8.434, 6.693, 20.32], [5.829, 5.825, 20.32], [12.775, 11.034, 20.32], [10.17, 10.166, 20.32], [7.566, 9.298, 20.32], [11.907, 13.639, 20.32], [9.302, 12.771, 20.32], [6.698, 11.902, 20.32]]}, "notes_on_the_results": {"known_limit": "The work to part is the strained film's, while the metal's surface energy is the unstrained one. The contact angle, the cap on the work of adhesion and any interface energy therefore mix the two, and may be biased where the strain changes the film's area by over 5%, as it does in this cell. The size of that bias wasn't calculated. ", "warnings": ["By PET-MAD's energies of known phases, these two would react, by 0.30 eV an atom. This is their contact before any new phase has grown."]}, "run_times": ["search of a film's placings with PET-MAD (112 atoms): 82 s on 16 vCPUs (Intel Xeon).", "r²SCAN+rVV10 relaxation of a slab, 5 runs (40 to 112 atoms): 51 to 402 s each on 16 vCPUs (AMD EPYC, Intel Xeon)."]}